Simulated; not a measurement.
{"series": "Loss of NiPr2 from Sn(NiPr2)Z3 as a radical, in the gas", "what_changes": "the ligand Z, which stays", "about": "These values are gathered from the members' own records, and the series may have further members that aren't given here. A pair of members is compared in the methods that have both. The methods disagree on it if two put it in opposite orders, each by more than any stated margin, and it's otherwise too close to tell if one is within that margin. Signs are counted likewise. A percentage is null where the mean size is within the margin. Agreement between methods doesn't show that they're right.", "quantities": [{"quantity": "the reaction's enthalpy at 298 K, in kJ/mol", "methods_and_checks": ["Single points, in Gaussian bases, on PBE0-D3(BJ) structures, with shared vibrational and spin–orbit terms. CCSD(T) is in a triple-zeta basis, with MP2's correction to quadruple zeta. A member may never have been made. The check that follows covers only the members that are marked as within it. On 36 measured main-group bond enthalpies (nearly all to H, halogens or alkyls, and none of them to Ga or In), ωB97M-V is off by a mean of 10 kJ/mol (3.1%), and passes the marks that were set beforehand."], "members": [{"member": "SnH3(NiPr2) (Z = H)", "ωB97M-V": 245.3, "PBE0-D3(BJ)": 231.9, "r²SCAN-D4": 215.3, "ωB97M(2)": 252.4, "CCSD(T)": 251.0}, {"member": "SnMe3(NiPr2) (Z = Me)", "ωB97M-V": 261.5, "PBE0-D3(BJ)": 245.3, "r²SCAN-D4": 228.4, "ωB97M(2)": 267.8, "CCSD(T)": 267.9}, {"member": "SnCl3(NiPr2) (Z = Cl)", "ωB97M-V": 247.1, "PBE0-D3(BJ)": 230.7, "r²SCAN-D4": 213.1, "ωB97M(2)": 258.3, "CCSD(T)": 256.9}, {"member": "Sn(NiPr2)4 (Z = NiPr2, diisopropylamido)", "ωB97M-V": 209.1, "PBE0-D3(BJ)": 181.0, "r²SCAN-D4": 150.4, "ωB97M(2)": 206.0}], "agreement": {"margin": 4.0, "all methods": {"on_each_member's_sign": {"agree": 4, "disagree": 0}, "on_each_pair's_order": {"agree": 5, "disagree": 0, "too_close_to_tell": 1}}, "PBE0-D3(BJ) against ωB97M-V": {"on_each_member's_sign": {"agree": 4, "disagree": 0}, "on_each_pair's_order": {"agree": 5, "disagree": 0, "too_close_to_tell": 1}, "mean_difference": -18.5, "mean_absolute_difference_as_percent_of_the_mean_size": 7.7, "mean_absolute_difference_in_changes_between_members_as_percent_of_their_mean_size": 27.9}, "r²SCAN-D4 against ωB97M-V": {"on_each_member's_sign": {"agree": 4, "disagree": 0}, "on_each_pair's_order": {"agree": 5, "disagree": 0, "too_close_to_tell": 1}, "mean_difference": -38.9, "mean_absolute_difference_as_percent_of_the_mean_size": 16.2, "mean_absolute_difference_in_changes_between_members_as_percent_of_their_mean_size": 54.7}, "ωB97M(2) against ωB97M-V": {"on_each_member's_sign": {"agree": 4, "disagree": 0}, "on_each_pair's_order": {"agree": 5, "disagree": 0, "too_close_to_tell": 1}, "mean_difference": 5.38, "mean_absolute_difference_as_percent_of_the_mean_size": 2.9, "mean_absolute_difference_in_changes_between_members_as_percent_of_their_mean_size": 27.5}, "CCSD(T) against ωB97M-V": {"on_each_member's_sign": {"agree": 3, "disagree": 0}, "on_each_pair's_order": {"agree": 2, "disagree": 0, "too_close_to_tell": 1}, "mean_difference": 7.3, "mean_absolute_difference_as_percent_of_the_mean_size": 2.9, "mean_absolute_difference_in_changes_between_members_as_percent_of_their_mean_size": 25.3}}}, {"quantity": "the length of the bond that breaks, in Å", "methods_and_checks": ["Relaxed in PBE0-D3(BJ), in the DFT code. On 33 measured gas-phase bond lengths, PBE0-D3(BJ) is off by a mean of 0.009 Å (0.5%), and passes the marks that were set beforehand."], "members": [{"member": "SnH3(NiPr2) (Z = H)", "PBE0-D3(BJ)": 2.036}, {"member": "SnMe3(NiPr2) (Z = Me)", "PBE0-D3(BJ)": 2.041}, {"member": "SnCl3(NiPr2) (Z = Cl)", "PBE0-D3(BJ)": 1.987}, {"member": "Sn(NiPr2)4 (Z = NiPr2, diisopropylamido)", "PBE0-D3(BJ)": 2.05}]}]}